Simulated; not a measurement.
{"formula": "Y2Rh4GaSi3", "space_group": "P-4m2", "property": "electric field gradients and quadrupole couplings", "method": {"name": "r²SCAN", "program": "dft", "known_error": "In our tests on 74 crystals, 83 quadrupole couplings of various elements lay typically 10% from the measured ones, and within 25% four times in five, though small ones can be far off."}, "notes": ["The gradients are for atoms at rest. Vzz is the tensor's principal value of largest size. A coupling is the size of eQVzz/h, for the isotope's tabulated quadrupole moment Q (Stone, IAEA, INDC(NDS)-0833, 2021). A site's number counts its element's sites in the structure's order."], "caution": "Some of these results are doubtful; see the notes after them.", "structure": {"cell": {"a": 4.116, "c": 9.829}, "sites": [["Y", "2g", 0, 0.5, 0.2527], ["Rh", "1a", 0, 0, 0], ["Rh", "1b", 0.5, 0.5, 0], ["Rh", "2g", 0, 0.5, 0.6357], ["Ga", "1c", 0.5, 0.5, 0.5], ["Si", "1d", 0, 0, 0.5], ["Si", "2g", 0, 0.5, 0.8728]], "relaxed_in": "r²SCAN", "starting_structure": "a calculated one from the Alexandria database"}, "values": {"sites": {"Y": {"Vzz_1e21_V_per_m2": 3.79, "asymmetry": 0.07}, "Rh1": {"Vzz_1e21_V_per_m2": 2.58, "asymmetry": 0.0}, "Rh2": {"Vzz_1e21_V_per_m2": 3.28, "asymmetry": 0.0}, "Rh3": {"Vzz_1e21_V_per_m2": -3.88, "asymmetry": 0.81}, "Ga": {"Vzz_1e21_V_per_m2": -3.0, "asymmetry": 0.0, "Vzz_axis": "along c", "isotope": "69Ga", "quadrupole_coupling_size_MHz": 12.4, "highest_NQR_line_MHz": 6.21}, "Si1": {"Vzz_1e21_V_per_m2": -1.53, "asymmetry": 0.0}, "Si2": {"Vzz_1e21_V_per_m2": -2.11, "asymmetry": 0.12}}}, "ground_state": {"method": "r²SCAN", "program": "dft", "energy_above_hull_meV_per_atom": 42, "magnetic_order": "none"}, "notes_on_the_results": {"notes": ["By Löwdin's projections, Ga's p orbital along the axis of Vzz holds 0.85 electrons, and the two across it 0.73 each on average. These counts move charge from anions to cations, so they compare only between sites with like neighbours, and to about 0.03 electron. In our tests an imbalance of under 0.2 electron followed the gradient poorly.", "At Y, Rh1, Rh2, Rh3, Si1 and Si2, a coarser mesh of k-points may change the gradient by up to a quarter, or by 0.04 × 10²¹ V/m² where it is small.", "Where the asymmetry is near 1, Vzz's sign and axis say little."]}, "run_times": {"this_property": ["r²SCAN single point with electric field gradients (10 atoms, 2,352 k-points): 28 s on 16 vCPUs (AMD EPYC).", "r²SCAN single point with electric field gradients (10 atoms, 1,152 k-points): 49 s on 4 vCPUs (AMD EPYC).", "r²SCAN single point (10 atoms, 576 k-points): 48 s on 4 vCPUs (AMD EPYC).", "Together these used 14 vCPU-minutes."]}}